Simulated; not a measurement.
{"formula": "Ba5Sr3Ni2", "space_group": "Ibam", "property": "a calculation that gave no result", "of": {"calculation": "a calculation of field gradients", "settings": {"element": "Ba", "spin_orbit": false}}, "method": {"name": "a calculation of field gradients, for the crystal as relaxed in r²SCAN", "program": "dft"}, "notes": ["The remaining notes are on the crystal's structure and ground state.", "r²SCAN can give a metal moments that are too large, or that the real one lacks, and can choose the wrong order."], "caution": "The crystal's structure or ground state is in some doubt; see the notes after the results.", "structure": {"cell": {"a": 12.545, "b": 17.801, "c": 8.866}, "sites": [["Ba", "4a", 0, 0, 0.25], ["Ba", "8g", 0, 0.2599, 0.25], ["Ba", "8j", 0.2359, 0.3768, 0], ["Sr", "4b", 0.5, 0, 0.25], ["Sr", "8j", 0.2363, 0.6208, 0], ["Ni", "8j", -0.0014, 0.6235, 0]], "relaxed_in": "r²SCAN", "starting_structure": "a calculated one from the Alexandria database"}, "ground_state": {"method": "r²SCAN", "program": "dft", "energy_above_hull_meV_per_atom": 73, "magnetic_order": "ferromagnetic", "kind_of_order_is_decided_in_this_method": false}, "notes_on_the_results": {"notes": ["It was stopped before it finished.", "The remaining notes are on the crystal's structure and ground state.", "The magnetic order is undecided, since a rougher run with opposed spins, which are slight within the atomic spheres, ended near or below parallel spins and wasn't followed up.", "In its magnetic order, a distortion shifts atoms by up to 0.04 Å, which is averaged out in the structure that is given."]}, "run_times": {"this_calculation": ["r²SCAN single point with electric field gradients, unfinished (40 atoms, 64 k-points, spin-polarised): 5.0 h on 16 vCPUs (Intel Xeon)."]}}